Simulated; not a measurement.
{"formula": "Ba2CaTe3", "space_group": "P-3m1", "property": "point defect", "of": {"defect": "K on Ba's site"}, "method": {"name": "r²SCAN+rVV10 supercell at one k-point, searched from several starting structures in PBEsol, corrected for its size, and set against HSE06's band edges", "program": "VASP 6.6.1, with our DFT code for the band edges and the permittivity, and pydefect 0.10.1 for the correction", "known_error": "Twenty-four acceptors' levels were 0.26 eV from measured ones on average, and mostly too deep, and localised holes were up to 0.8 eV too deep; formation energies were 0.5 eV off for Schottky and Frenkel pairs, nearly all in halides, and a like calculation of neutral oxygen vacancies was 0.8 eV off."}, "notes": ["Charges from +1 to −1 were calculated, in a supercell of 48 atoms whose images lie 9.6 Å apart. There, at one mean-value k-point, away from Γ, VASP relaxed eight defect structures with PBEsol, and then, with r²SCAN+rVV10, the best at each charge that the defect held. A relaxation stops, often at its first step in the second functional, once it is predicted to gain under 4 meV more in the first or 8 meV in the second, and that gain is counted. One that runs out of steps may have up to 50 meV left. The size correction (after Kumagai and Oba) uses a static permittivity of 11.4 to 11.5 by axis.", "The remaining notes are on the crystal's structure and ground state.", "The gap in r²SCAN+rVV10 is typically 20 to 30% too narrow, by our tests.", "With spin–orbit coupling a gap in r²SCAN+rVV10 is usually too narrow, so it needn't be nearer the real one than the gap without."], "caution": "Some of these results are doubtful; see the notes after them.", "values": {"host_band_gap_eV": 2.18, "stable_charges": [0, -1], "further_charges_may_be_stable": true, "transition_levels": [{"charges": "0/-1", "above_valence_band_eV": 0.21, "below_conduction_band_eV": 1.97, "kind": "hole localised at the defect"}], "formation_energy_with_fermi_level_at_valence_band_top_eV": {"+1": 1.2, "0": 0.73, "-1": 0.94}, "formation_energy_with_fermi_level_in_mid_gap_eV": -0.15, "growth_for_these_energies": {"favours_the_defect": "most", "chemical_potentials_from_elements_at_0_K_eV": {"K": -1.67, "Ba": -3.87}, "in_equilibrium_with": ["the phases into which the crystal would decompose, in its place", "solid BaTe from the Materials Project", "solid K₂Te₂ (structure by analogy)"]}, "unpaired_electrons": {"0": 1, "-1": 0}, "capture_of_a_carrier": {"charge_before": 0, "captures": "electron", "zero_phonon_line_eV": 1.97, "relaxation_energy_eV": 0.35, "mean_phonon_energy_meV": 17, "huang_rhys_factor": 21.1, "classical_barrier_to_nonradiative_capture_eV": 1.89, "emission_peak_if_radiative_eV": 1.62, "emission_width_at_300_K_eV": 0.32}}, "structure": {"cell": {"a": 4.797, "c": 11.804}, "sites": [["Ba", "2d", "1/3", "2/3", 0.3227], ["Ca", "1a", 0, 0, 0], ["Te", "1b", 0, 0, 0.5], ["Te", "2d", "1/3", "2/3", 0.8551]], "relaxed_in": "r²SCAN+rVV10", "starting_structure": "a calculated one from the Open Quantum Materials Database"}, "ground_state": {"method": "r²SCAN+rVV10", "program": "our DFT code", "energy_above_hull_meV_per_atom": 24, "magnetic_order": "none"}, "notes_on_the_results": {"notes": ["Aligned by the mean electrostatic potential, HSE06's valence-band top lies 0.25 eV below r²SCAN+rVV10's, and its conduction-band bottom 0.19 eV above r²SCAN+rVV10's, whose gap is 1.73 eV with the supercell's settings. These values leave out spin–orbit coupling, which narrows the ground state's gap by 0.24 eV. Unless it is said below, a deep level stays put while those edges move, so its depth changes by that edge's shift.", "At the level (0/−1) the hole is localised on and around one Te (one with 5 Ba and 1 K neighbours). Its energy is taken from the orbital that it empties, in the distorted cell with that orbital filled, since r²SCAN would spread it out, and moves with the valence-band top from r²SCAN to HSE06. It isn't known whether the defect can turn positive, since no starting structure put a second hole into the first one's distortion.", "At a charge of −1, it has 6 Te at 3.50 Å, where Ba had 6 Te at 3.47 Å. At a charge of 0 the defect has the localised hole. 45% of its orbital is on one Te, with 36% in all on two more Te, up to 4.7 Å away. The first Te's 5 bonds to Ba, of 3.42 to 3.47 Å, lengthen by between 0.08 and 0.13 Å, and its bond to K, of 3.49 Å, lengthens by 0.12 Å.", "These energies put the crystal 24 meV per atom above its competing phases of other formulas, which is within the functional's error, so it is taken as level with them, which narrows the chemical potentials' range or fixes them.", "At a charge of 0 the defect can capture an electron from the conduction-band bottom, which frees 1.97 eV. The atoms then move, by 4.2 amu^½ Å in mass-weighted distance, and give 0.35 eV to phonons, so the emission peaks at 1.62 eV. Of that relaxation, 0.06 eV is the correction for the cell's size, mostly for the ions' polarisation beyond it. The motion and its forces are only those within the cell. By the forces that set off that motion, the phonons' mean energy is 17 meV, and so the Huang–Rhys factor is 21. That makes the band 0.18 eV wide at half its height in the cold, and 0.32 eV at 300 K. The two states' parabolas cross 1.9 eV up, which is the classical barrier to capture without light. Any error in HSE06's gap passes into these energies. Stiff modes rule the phonons' mean energy, so the Huang–Rhys factor is a lower bound. In our tests in GaN, this method's emission peaks were 0.15 to 0.9 eV too low.", "With the Fermi level less than 1.24 eV below the conduction-band bottom its energy is below zero, so it would form until it had pushed the Fermi level back.", "At a charge of +1, where it isn't stable, the last carriers may be the band's own, which only so small a cell holds near the defect. Only the nearest neighbours are listed, so longer bonds may be left out."]}, "run_times": {"this_property": ["Our DFT code, r²SCAN single point, 2 runs (6 atoms): 6 s (50 k-points) and 13 s (243 k-points) on 4 vCPUs (AMD EPYC).", "Our DFT code, r²SCAN single point with band energies, 2 runs (6 atoms, 50 k-points): 10 s (bands at 20 k-points) and 15 s (bands at 52 k-points) on 4 vCPUs (AMD EPYC).", "Our DFT code, HSE06 single point with band energies (6 atoms, 50 k-points, bands at 1 k-point): 29 s on 16 vCPUs (AMD EPYC).", "Our DFT code, r²SCAN single point with band energies (6 atoms, 72 k-points, bands at 4 k-points): 6 s on 4 vCPUs (AMD EPYC).", "Our DFT code, r²SCAN DFPT Γ-point phonons, permittivity and Born charges with their ground state (6 atoms, 72 k-points, further k-points of its own for the field's response): 21 s on 16 vCPUs (AMD EPYC).", "pydefect, finite-size charge corrections, 11 runs: 2 to 4 s each on 4 vCPUs (AMD EPYC), summing to 31 s.", "Its runs, timed or not, include those on the perfect crystal, and any on an element, but not those behind its hull of competing phases."]}}